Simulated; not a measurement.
{"formula": "CdO", "space_group": "I4/mcm", "property": "lattice thermal conductivity", "of": {"temperature_K": 300}, "method": {"name": "the phonons' Boltzmann equation with three-phonon, four-phonon and isotope scattering, and wave-like tunnelling between branches, on forces from r²SCAN", "program": "The DFT code, phono3py 4.13 and FourPhonon 1.3, with our own scripts for the force constants", "known_error": "In our test of r²SCAN near 300 K on 7 crystals with such strongly damped phonons, it was typically a factor of 1.4 from the measured value, and mostly too low."}, "notes": ["The conductivity is a mean over directions, for the perfect lattice as it is at 0 K, whether or not that survives to this temperature.", "The force constants were fitted to the forces in 90 randomly displaced supercells, without the long-range forces of Born charges, for which the crystal's gap in r²SCAN is too narrow.", "The strongest bonds set the cubic forces' share, which says little of a loosely held atom.", "The carriers' medians are weighted by the heat that each mode carries, and that of the free path needn't be the product of the other two. These medians follow whichever modes still carry the heat, so more scattering can raise them.", "Branches are counted from the lowest at each wavevector.", "The phonons' mesh has 1,274 wavevectors, and a listed mode's share of the heat is that of all its equivalent wavevectors together. The modes nearest Γ also stand for the longer waves that the mesh misses, so their shares, and those of the lowest frequencies, depend on the mesh.", "Tunnelling between branches is in the conductivity, and is left out of the shares of the heat and of the medians.", "Wavevectors q are in the reciprocal axes of the conventional cell. After ≡ comes the shortest equivalent one.", "The remaining notes are on the crystal's structure and ground state.", "The gap of an oxide of Zn, Cd, In or tetravalent Sn in r²SCAN is often half the real one."], "caution": "Some of these results are doubtful; see the notes after them.", "structure": {"cell": {"a": 7.647, "c": 4.698}, "sites": [["Cd", "8h", 0.1504, 0.6504, 0], ["O", "8h", 0.3531, 0.8531, 0]], "relaxed_in": "r²SCAN", "starting_structure": "a calculated one from the Alexandria database"}, "values": {"conductivity_W_per_m_K": 8.1, "conductivity_by_axis_W_per_m_K": {"a": 6.7, "b": 6.7, "c": 11}, "isotopically_pure_conductivity_W_per_m_K": 8.2, "conductivity_in_100_nm_grains_W_per_m_K": 4.4, "conductivity_by_axis_within_one_100_nm_grain_W_per_m_K": {"a": 3.2, "b": 3.2, "c": 6.6}, "frequency_below_which_heat_is_carried_in_100_nm_grains_cm-1": {"50%": 57, "90%": 163}, "percent_of_heat_by_the_lowest_three_branches_in_100_nm_grains": 63, "lattice_thermal_diffusivity_mm2_per_s": 3.8, "isochoric_heat_capacity_MJ_per_m3_K": 2.11, "heat_carriers": {"median_free_path_nm": 66, "median_speed_km_per_s": 2.2, "median_lifetime_ps": 23, "percent_of_heat_capacity_that_carries_half_the_heat": 0.76}, "frequency_below_which_heat_is_carried_cm-1": {"50%": 36, "90%": 127}, "percent_of_heat_by_frequency_cm-1": {"0 to 20": 25, "20 to 40": 30, "40 to 60": 19, "60 to 80": 9, "80 to 100": 4, "100 to 120": 3, "120 to 140": 3, "140 to 160": 2, "160 to 180": 1, "over 180": 4}, "percent_of_heat_by_branch": {"1": 30, "2": 37, "3": 12, "4": 6, "5": 1, "6": 1, "7 to 24": 13}, "modes_that_carry_the_most_heat": [{"branch": 2, "at": "q = (1/7, 0, 0)", "equivalent_wavevectors": 4, "frequency_cm-1": 15, "speed_km_per_s": 2.4, "lifetime_ps": 610, "percent_of_heat": 8.2}, {"branch": 2, "at": "q = (1/7, 0, 1/13)", "equivalent_wavevectors": 8, "frequency_cm-1": 19, "speed_km_per_s": 2.3, "lifetime_ps": 230, "percent_of_heat": 4.7}, {"branch": 2, "at": "q = (1/7, 1/7, 0)", "equivalent_wavevectors": 4, "frequency_cm-1": 21, "speed_km_per_s": 2.4, "lifetime_ps": 330, "percent_of_heat": 3.7}, {"branch": 2, "at": "q = (0, 0, 1/13)", "equivalent_wavevectors": 2, "frequency_cm-1": 13, "speed_km_per_s": 2.3, "lifetime_ps": 590, "percent_of_heat": 3.1}, {"branch": 1, "at": "q = (0, 0, 1/13)", "equivalent_wavevectors": 2, "frequency_cm-1": 13, "speed_km_per_s": 2.3, "lifetime_ps": 590, "percent_of_heat": 3.1}, {"branch": 2, "at": "q = (2/7, 1/7, 0)", "equivalent_wavevectors": 8, "frequency_cm-1": 33, "speed_km_per_s": 2.3, "lifetime_ps": 160, "percent_of_heat": 2.5}, {"branch": 3, "at": "q = (1/7, 0, 0)", "equivalent_wavevectors": 4, "frequency_cm-1": 26, "speed_km_per_s": 4.1, "lifetime_ps": 56, "percent_of_heat": 2.4}, {"branch": 3, "at": "q = (1/7, 0, 1/13)", "equivalent_wavevectors": 8, "frequency_cm-1": 39, "speed_km_per_s": 4.7, "lifetime_ps": 22, "percent_of_heat": 2.2}], "heat_capacity_weighted_anharmonic_linewidth_percent_of_frequency": 4.3, "cubic_forces_at_classical_thermal_displacements_percent_of_harmonic": 22, "four_phonon_percent_of_heat_carrying_phonons_scattering": 14, "tunnelling_percent_of_conductivity": 3}, "ground_state": {"method": "r²SCAN", "program": "dft", "energy_above_hull_meV_per_atom": 110, "magnetic_order": "none"}, "notes_on_the_results": {"notes": ["The conductivity would be 21% higher without four-phonon scattering, and 4% lower in the relaxation-time approximation.", "Our own correction for the longest sound waves, which phono3py's mesh samples poorly, gives 13% of the conductivity.", "The grains' walls are taken to scatter every phonon. The conductivity in grains includes 0.26 W/(m K) of tunnelling, which was calculated again with the walls' scattering added to the modes' widths. The values by axis within one grain include tunnelling.", "Tunnelling isn't calculated again for the mean values without four-phonon scattering and with one isotope of each element, but is held at 0.25 W/(m K).", "By the fitted force constants, the lowest optical mode at Γ is 47 cm⁻¹, moving the atoms mostly perpendicular to c, with 96% of its kinetic energy on Cd; and the lowest mode of the waves that double the cell, at the zone-boundary point q = (0, 0, 1) ≡ (1, 0, 0), is 16 cm⁻¹, moving the atoms mostly perpendicular to c, with 90% of its kinetic energy on Cd. Under 40 cm⁻¹ the fit can be off by tens of cm⁻¹, and can hide a weak instability. A mode can be low because its atoms are heavy, so these shares needn't show which atom is held most loosely.", "At 300 K its phonons are strongly damped. Heat then also shifts their frequencies, which is left out, and can change the value by a third or more.", "A separate calculation of its harmonic spectrum, by frozen waves, found no imaginary mode at its own wavevectors.", "The remaining notes are on the crystal's structure and ground state.", "The crystal lies 110 meV per atom above another structure of this formula, a measured one (COD 9006671) in space group Fm-3m."]}, "run_times": {"this_property": ["Drawing of randomly displaced supercells: 1 s on 4 vCPUs (AMD EPYC).", "r²SCAN single point, 94 runs: from 8 s (24 atoms, 45 k-points) to 68 s (40 atoms, 50 k-points) on 16 vCPUs, summing to 37 min.", "phono3py and FourPhonon, phonon Boltzmann transport with three-phonon scattering and randomly sampled four-phonon processes, after a fit of force constants to given forces (8 atoms, 1,274 three-phonon q-points): 4.3 min on 16 vCPUs (Intel Xeon).", "Together these used 11 vCPU-hours."]}}